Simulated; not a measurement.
{"formula": "AgAlSe2", "space_group": "I-42d", "property": "relaxed structure and ground state", "method": {"name": "revPBE+D3", "program": "dft", "in_general": "The crystal is relaxed with density functional theory in a plane-wave PAW code, using revPBE+D3, with spin. That is revPBE, a GGA functional, with the D3(BJ) correction for dispersion forces. DFT starts from a learned potential's guess (PET-MAD or PET-OMat) where that lies near the starting structure, and from the starting structure too where the guess goes far. A few collinear magnetic orders are tried wherever a moment survives, and the relaxation keeps the starting symmetry unless such an order lowers it. All this is at 0 K, for perfectly ordered crystals, without zero-point energy, spin–orbit coupling or a Hubbard U."}, "values": {"volume_Å3_per_atom": 23.85, "density_g_per_cm3": 5.1, "formation_energy_eV_per_atom": -0.504, "band_gap_eV": 1.41, "least_direct_gap_eV": 1.41, "magnetic_order": "none"}, "structure": {"cell": {"a": 5.965, "c": 10.722}, "sites": [["Ag", "4a", 0, 0, 0], ["Al", "4b", 0, 0, 0.5], ["Se", "8d", 0.2844, 0.25, 0.125]], "relaxed_in": "revPBE+D3", "starting_structure": "a measured one from the Crystallography Open Database", "before_relaxation": {"space_group": "I-42d", "cell": {"a": 5.956, "c": 10.75}, "sites": [["Ag", "4a", 0, 0, 0], ["Al", "4b", 0, 0, 0.5], ["Se", "8d", 0.27, 0.25, 0.125]]}}, "measured": ["Measured at an unlisted temperature: a = 5.956 Å and c = 10.750 Å (Hahn et al., Zeitschrift für anorganische und allgemeine Chemie, 1953; COD 1509160). The relaxed volume is the same. In the measured cell, the relaxed fractional coordinates put every atom within 0.09 Å of its measured place."], "notes_on_the_results": {"notes": ["Relaxed AgAlSe₂: space group I-42d, 8 atoms in the primitive cell, 23.85 Å³ per atom, 5.10 g/cm³", "Neighbours: Ag has 4 Se at 2.63 Å [AgSe₄ tetrahedron, angles 105 to 119°]. Al has 4 Se at 2.38 Å [AlSe₄ tetrahedron]. Se has 2 Al at 2.38 Å (115° apart) and 2 Ag at 2.63 Å.", "Formation energy: −0.504 eV per atom, from fcc Ag (space group Fm-3m), fcc Al (space group Fm-3m) and trigonal Se (space group P3_121).", "Magnetism: no moments survive from a start with parallel spins.", "Band gap (revPBE+D3): 1.41 eV, direct, at Γ."]}, "run_times": {"this_calculation": ["revPBE+D3 single point, 2 runs (8 atoms): 7 s (75 k-points, spin-polarised) and 7 s (200 k-points) on 4 vCPUs (AMD EPYC).", "revPBE+D3 relaxation (8 atoms, 75 k-points, 5 steps): 8 s on 4 vCPUs (AMD EPYC).", "revPBE+D3 single point with band energies, 2 runs (8 atoms, 75 k-points): 5 s (bands at 3 k-points) and 13 s (bands at 38 k-points) on 4 vCPUs.", "s-dftd3, D3 dispersion energies at several volumes (8 atoms): 2 s on 4 vCPUs (Intel Xeon).", "Together these used 2.8 vCPU-minutes."]}}